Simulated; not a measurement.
{"material": "amorphous B₅₂C₄₈ at 2.981 g/cm³", "family": "covalent amorphous films", "design": {"base": "B", "second": "C", "second_percent": 48, "third": null, "third_percent": 0, "fourth": null, "fourth_percent": 0, "packing": 103}, "nominal_atomic_percent": {"B": 52.0, "C": 48.0}, "method": "One cell of this glass, which learned potentials quenched from the melt and DFT then relaxed. One cell's values scatter about the glass's. Springs hindered gas molecules from forming while it was hot, and where there is Si they also hinder any O from bonding to C or H. The density is an input. So fast a quench leaves far more dangling bonds than a real film has, and the composition may really crystallise or unmix. VASP then calculated the cells in r²SCAN+rVV10 at one k-point, without spin. A cell counts as relaxed if no force is over 0.15 eV/Å. A learned potential proposes how the ions follow a strain or a field, and directions in which it slides are pinned. That can leave one cell's modulus a fifth too high. The moduli are Voigt's averages, an upper bound. Neighbours are counted within 0.4 Å of the sum of their covalent radii but not across four-membered rings, and their means are over the atoms other than hydrogen. The mean bond length averages each kind of bond's median, and leaves out bonds to hydrogen. The formation energy is from the elements' crystals and molecules, whose runs had their own cutoff and k-meshes, with no correction. The electrons' responses are plain r²SCAN's. The spectrum is of independent electrons on a finer mesh, with the empty bands raised by HSE06's shift. The index is at 633 nm, from ε∞ in a finite field, with that spectrum's dispersion. A defect's absorption can pull a cell's index below √ε∞.", "check_against_measurements": {"summary": "Against measurements on deposited films, at their measured densities, this method's mean error, and its root-mean-square error in a change, were: Young's modulus 15% high and 31% (9 cases, and 4 with no value); index 31% high and 76% (10 cases, and 7 with no value); dielectric constant κ 4% low and 23% (13 cases, and 1 with no value). Over amorphous materials of all sorts, they were 1% high and 2% for 50 bond lengths, and 1% high and 13% for 53 coordination numbers. The index did no better than predicting no change. No formation energy or thermal conductivity was compared.", "properties": {"Young's modulus": {"bar": "missed, with an error in a change of 31%, against a bar of 22% and 143% for predicting no change", "least_change_taken_as_resolved": "37%"}, "dielectric constant κ": {"bar": "missed, with an error in a change of 23%, against a bar of 15% and 40% for predicting no change", "least_change_taken_as_resolved": "27%"}, "mean bond length": {"bar": "missed, with an error in a change of 2.7% among films, against a bar of 2% and 22% for predicting no change", "least_change_taken_as_resolved": "4%"}, "mean coordination number": {"bar": "missed, with an error in a change of 13% (15% among films), against a bar of 10% and 69% for predicting no change", "least_change_taken_as_resolved": "17%"}}, "failed": {"refractive index": "an error in a change of 76%, against a bar of 3.5% and 18% for predicting no change"}}, "atoms_in_the_cell": {"B": 52, "C": 48}, "density_g_per_cm3": 2.981, "youngs_modulus_gpa": 487.08, "mean_coordination": 4.74, "mean_bond_length_angstrom": 1.634, "formation_energy_ev_per_atom": 0.469, "pressure_gpa": 25.873, "bulk_modulus_gpa": 326.728, "shear_modulus_gpa": 194.593, "hse06_gap_between_levels_at_gamma_ev": 0.514, "failures": ["It gave no response to a field. Its ε∞ was very uneven or far too large, as a level in the gap can make it, and is left out."], "structure_from_the_learned_potential": {"cubic_cell_side_angstrom": 8.592, "positions_angstrom": {"B": [[7.862, 6.83, 0.148], [7.852, 4.645, 0.845], [5.07, 3.537, 4.242], [5.194, 7.713, 3.177], [4.009, 3.038, 6.352], [6.089, 7.161, 1.65], [4.667, 5.003, 3.539], [0.257, 2.924, 3.318], [0.384, 6.555, 1.439], [6.065, 0.59, 8.251], [7.512, 6.304, 2.253], [3.422, 3.557, 1.245], [6.934, 7.494, 3.291], [0.391, 3.902, 6.564], [4.59, 1.324, 5.96], [7.155, 6.633, 5.03], [7.401, 2.429, 2.355], [1.499, 4.438, 2.476], [6.596, 8.382, 6.331], [2.495, 7.593, 4.678], [4.729, 6.509, 4.486], [7.378, 2.809, 5.889], [8.258, 1.861, 0.897], [1.119, 6.757, 5.413], [1.845, 7.393, 1.024], [5.135, 5.294, 7.495], [3.86, 0.939, 0.484], [6.767, 5.609, 6.913], [0.156, 7.169, 3.039], [7.45, 0.849, 2.107], [8.206, 1.242, 3.855], [1.537, 0.888, 2.262], [6.759, 4.359, 8.009], [2.363, 3.063, 5.694], [4.219, 4.481, 0.054], [0.837, 0.704, 6.468], [3.941, 6.451, 2.919], [3.696, 2.43, 4.783], [4.6, 1.14, 4.224], [7.411, 3.886, 3.187], [2.642, 2.738, 7.451], [1.57, 1.519, 8.095], [1.585, 2.635, 2.332], [7.789, 0.255, 0.506], [5.862, 1.668, 2.46], [5.972, 7.724, 4.682], [1.86, 1.612, 4.97], [7.124, 3.04, 0.469], [7.401, 1.656, 8.042], [5.245, 2.311, 7.324], [1.523, 8.294, 7.822], [1.085, 2.41, 6.606]], "C": [[3.489, 3.827, 3.786], [6.948, 4.925, 2.163], [0.815, 4.989, 1.217], [5.917, 0.732, 5.205], [2.609, 6.321, 0.13], [1.305, 4.993, 3.93], [1.348, 6.561, 3.846], [3.651, 7.408, 6.719], [8.356, 7.295, 5.655], [4.726, 6.951, 7.621], [7.957, 5.54, 7.852], [5.089, 1.704, 0.142], [4.676, 0.587, 2.829], [6.302, 2.739, 3.712], [2.46, 4.427, 4.783], [8.154, 8.486, 6.206], [6.781, 5.209, 5.446], [5.869, 7.822, 7.62], [2.62, 7.219, 3.193], [2.955, 0.834, 7.868], [3.431, 0.33, 6.522], [6.715, 2.893, 7.283], [2.222, 0.262, 5.576], [0.837, 5.11, 7.417], [3.54, 6.71, 5.412], [5.372, 4.869, 5.066], [2.794, 3.557, 2.546], [4.368, 4.636, 6.267], [4.145, 6.203, 0.246], [3.032, 5.352, 5.809], [1.158, 1.666, 3.614], [4.821, 6.255, 1.585], [1.165, 1.798, 1.043], [8.085, 8.527, 3.123], [4.935, 3.828, 1.281], [2.795, 3.872, 8.501], [1.751, 5.939, 6.532], [5.703, 2.601, 1.156], [5.456, 4.911, 2.109], [0.441, 7.834, 0.319], [2.455, 8.243, 2.141], [6.592, 7.774, 0.334], [1.745, 4.978, 0.05], [0.027, 4.181, 4.169], [7.931, 4.173, 5.46], [6.975, 1.794, 4.757], [3.619, 0.456, 1.864], [2.357, 7.005, 7.398]]}}, "structure_relaxed_by_dft": {"cubic_cell_side_angstrom": 8.592, "positions_angstrom": {"B": [[7.802, 6.797, 0.238], [7.86, 4.6, 0.853], [5.087, 3.581, 4.297], [5.153, 7.767, 3.362], [4.017, 3.033, 6.334], [5.91, 7.2, 1.716], [4.649, 4.999, 3.51], [0.236, 2.906, 3.263], [0.352, 6.518, 1.462], [6.03, 0.567, 8.281], [7.478, 6.286, 2.356], [3.41, 3.531, 1.222], [6.942, 7.481, 3.351], [0.382, 3.935, 6.494], [4.611, 1.343, 5.892], [7.118, 6.643, 5.103], [7.423, 2.467, 2.186], [1.524, 4.496, 2.457], [6.685, 0.09, 6.693], [2.494, 7.593, 4.677], [4.763, 6.486, 4.55], [7.598, 2.8, 5.969], [8.269, 1.759, 0.832], [1.054, 6.678, 5.38], [1.848, 7.335, 1.036], [5.101, 5.384, 7.483], [3.845, 1.031, 0.449], [6.745, 5.598, 6.966], [0.156, 7.174, 3.044], [7.458, 0.871, 2.148], [8.254, 1.25, 3.84], [1.67, 0.931, 2.18], [6.883, 4.322, 8.039], [2.363, 3.065, 5.684], [4.207, 4.42, 8.539], [0.937, 0.689, 6.397], [3.987, 6.506, 2.914], [3.691, 2.413, 4.744], [4.826, 1.224, 4.155], [7.388, 3.877, 3.151], [2.619, 2.692, 7.442], [1.548, 1.44, 8.042], [1.581, 2.667, 2.238], [7.798, 0.136, 0.655], [5.878, 1.695, 2.504], [6.011, 7.779, 4.727], [1.944, 1.646, 4.872], [7.154, 2.981, 0.439], [7.345, 1.535, 7.979], [5.254, 2.484, 7.344], [1.248, 8.137, 7.732], [1.057, 2.397, 6.567]], "C": [[3.494, 3.849, 3.778], [6.917, 4.913, 2.114], [0.792, 4.97, 1.212], [6.041, 0.776, 5.325], [2.584, 6.295, 0.104], [1.296, 4.98, 3.923], [1.354, 6.563, 3.825], [3.606, 7.453, 6.738], [8.341, 7.293, 5.704], [4.686, 6.961, 7.621], [7.971, 5.562, 7.859], [5.126, 1.733, 0.114], [4.705, 0.575, 2.776], [6.268, 2.723, 3.802], [2.452, 4.42, 4.786], [8.242, 8.454, 6.385], [6.777, 5.206, 5.492], [5.855, 7.791, 7.696], [2.627, 7.228, 3.188], [3.036, 1.041, 7.778], [3.454, 0.366, 6.495], [6.752, 2.917, 7.307], [2.238, 0.292, 5.53], [0.826, 5.096, 7.413], [3.537, 6.717, 5.423], [5.354, 4.92, 5.081], [2.789, 3.626, 2.514], [4.342, 4.657, 6.276], [4.111, 6.171, 0.202], [3.006, 5.361, 5.812], [1.217, 1.667, 3.522], [4.778, 6.204, 1.541], [1.185, 1.759, 0.968], [8.083, 8.522, 3.161], [4.93, 3.804, 1.23], [2.767, 3.849, 8.484], [1.728, 5.92, 6.517], [5.717, 2.595, 1.175], [5.42, 4.896, 2.062], [0.409, 7.775, 0.377], [2.499, 8.2, 2.093], [6.521, 7.772, 0.45], [1.728, 4.959, 0.03], [0.003, 4.161, 4.138], [7.932, 4.23, 5.432], [7.09, 1.832, 4.811], [3.605, 0.508, 1.841], [2.294, 7.018, 7.393]]}}, "run_times": ["melt and quenches on learned NEPs in LAMMPS, and an anneal on PET-MAD-S 1.6, 6 runs (100 atoms): 4,508 to 6,473 s each on 4 vCPUs (AMD EPYC).", "r²SCAN+rVV10 relaxation in VASP, 6 runs (100 atoms): 276 to 836 s each on 16 vCPUs (AMD EPYC, Intel Xeon).", "r²SCAN response to a field in VASP, 3 runs (100 atoms): 490 to 884 s each on 16 vCPUs (AMD EPYC, Intel Xeon).", "r²SCAN+rVV10 force constants in VASP, 3 runs (100 atoms): 371 to 973 s each on 16 vCPUs (AMD EPYC, Intel Xeon).", "r²SCAN+rVV10 elastic constants in VASP, 6 runs (100 atoms): 525 to 1,221 s each on 16 vCPUs (AMD EPYC, Intel Xeon).", "HSE06 levels in VASP, 4 runs (100 atoms): 29 to 61 s each on 16 vCPUs (AMD EPYC, Intel Xeon).", "r²SCAN optical spectrum in VASP, 4 runs (100 atoms): 181 to 189 s each on 16 vCPUs (AMD EPYC).", "r²SCAN response to a field in VASP, with no result: 1,075 s on 16 vCPUs (Intel Xeon)."]}